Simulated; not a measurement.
{"formula": "Ca3Pd7P2", "space_group": "Cmmm", "property": "optical response and colour of a metal", "method": {"name": "r²SCAN", "program": "dft", "known_error": "In our tests on 21 metals, its reflectance near 633 nm missed the measured one by 4 percentage points in the median, but by 19 to 28 in copper, TiN and AuAl₂, and in an earlier test by 38 in VN."}, "notes": ["The spectrum is that of independent particles, without local fields or spin–orbit coupling. The free electrons' damping isn't calculated, but taken as 0.1 eV. The transitions between bands are smeared by 0.1 eV, and their lifetimes, which would smooth peaks and dips, are left out.", "A reflectance is a flat surface's at normal incidence, and the colour is that of its mirror reflection in daylight. They and ε are means over polarisations. The film is free-standing and has that mean ε, and the sunlight is AM1.5G. The sphere is far smaller than the wavelength, and a value for a range is a mean over photon energy.", "The lowest plasmon is taken as the first energy at which ε₁ rises through zero with an ε₂ under 2, or under 5 if that zero is sharp. The strongest peak of energy loss can lie far higher. Over 8 eV ε₁ often grazes zero, so the plasmon can be many eV wide, and another zero could have counted. Its energy hasn't been tested against measurement."], "values": {"unscreened_plasma_energy_of_free_electrons_eV": 3.64, "least_unscreened_plasma_energy_over_polarisations_eV": 3.52, "polarisation_of_plasmon_and_onset": "none, as they are those of the mean ε", "lowest_plasmon_eV": 10.79, "interband_onset_eV": null, "reflectance_percent": {"450 nm": 48, "550 nm": 55, "633 nm": 55, "650 nm": 55}, "permittivity_at_633_nm": {"ε1": -2.9, "ε2": 17}, "interband_ε2": {"0.5 eV": 69, "0.75 eV": 38, "1 eV": 27, "1.25 eV": 17, "1.5 eV": 20, "2 eV": 17, "3 eV": 9.2, "5 eV": 4.4}, "plasmonic_quality_−ε1/ε2_at_633_nm": 0.17, "colour_CIELAB": {"L*": 79, "a*": -2, "b*": 7, "C*": 7}, "sunlight_absorbed_by_an_opaque_piece_percent": 41, "daylight_through_a_10_nm_film_percent": 30, "width_of_hyperbolic_range_eV": 0.0, "absorption_of_a_small_sphere_in_water_um2_per_um3": {"400 to 700 nm": 22, "700 to 1350 nm": 6.8}, "mean_interband_ε2_from_800_to_2500_nm": 30}, "structure": {"cell": {"a": 4.105, "b": 25.729, "c": 4.075}, "sites": [["Ca", "2a", 0, 0, 0], ["Ca", "4i", 0, 0.18, 0], ["Pd", "2c", 0.5, 0, 0.5], ["Pd", "4i", 0, 0.4173, 0], ["Pd", "4j", 0, 0.0826, 0.5], ["Pd", "4j", 0, 0.2825, 0.5], ["P", "4j", 0, 0.3717, 0.5]], "relaxed_in": "r²SCAN", "starting_structure": "a calculated one from the Alexandria database"}, "ground_state": {"method": "r²SCAN", "program": "dft", "energy_above_hull_meV_per_atom": 50, "magnetic_order": "none"}, "notes_on_the_results": {"notes": ["The free electrons' plasma energy is 3.64 eV (3.6 along a, 3.8 along b and 3.5 along c). The mean ε₁ first rises through zero at 4.66 eV, but with an ε₂ of 4.5 that is too damped to count as a plasmon. With such a loss a zero counts only if its width is under a fifth of its energy, and this one's width is more than that energy. The lowest zero that is sharp, or has little loss, is the plasmon at 10.79 eV.", "The mean ε₂ of the transitions between bands is already over 1 at 0.3 eV, the lowest energy that is looked at, so no onset is given. A clear window, in which it stays under 1 just above the plasmon, is looked for only where the plasmon lies under 5 eV.", "At 633 nm, by axis, ε is −6.5 + 17i along a, 2.4 + 18i along b and −4.4 + 15i along c. Depending on the polarisation, it reflects 60% along a, 50% along b and 56% along c, a contrast of 10 points.", "The absorption of a small sphere of it in water has no strong, clear peak between 0.5 and 5 eV, but rises to 62 μm² per μm³ by 5 eV. The sphere's plasmon needs ε₁ near −3.5 and a small ε₂.", "From 7.16 eV to 8 eV, the highest that is looked at, ε₁ is negative for one polarisation and positive for another, and that is the widest of several such stretches. But to count as hyperbolic it has to be larger in size than ε₂ in both, and no such range is 0.05 eV wide. Within that stretch it comes nearest at 7.84 eV, where ε is 0.41 + 3.3i along a, −0.54 + 3.8i along b and 0.31 + 3.4i along c."]}, "run_times": {"this_property": ["r²SCAN single point with independent-particle optics (12 atoms, 288 k-points, 72-point k-mesh for the optics, 199 bands, k·p interpolation between the k-points): 2.4 min on 4 vCPUs (AMD EPYC)."]}}